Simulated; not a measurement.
{"formula": "C11H9F2NO2", "space_group": "P-1", "property": "orbital make-up of the electronic states", "method": {"name": "r²SCAN+rVV10, with Löwdin's projections of the states", "program": "our DFT code", "known_error": "In our tests on 61 crystals, our DFT code and VASP agreed within 0.05 eV on a centre and 1 point on a share nine times in ten, but another choice of orbitals often changes a share by 10 to 60% of itself, and typically moves a centre by 0.1 eV, or by 0.3 for an early metal's d and 0.7 for a metal's p."}, "notes": ["Our DFT code projects the states on free atoms' orbitals, made orthogonal by Löwdin's method, and our own script averages over energy, so counts and shares are approximate.", "A shell's centre is the mean energy of the middle 80% of its filled states, over all its element's atoms, and its marks are the means around their 10% and 90% points. Its count includes its share of the bonds, so a formally empty shell has one too.", "Energies are from the valence-band top, and states are counted down to −12 eV. A shell may have gaps between its marks, so its centre is a mean and needn't be a level. Weight in a distant band can pull a mark far out, and the centre too.", "The shares of the highest filled and the lowest empty state are means over any states that are degenerate with them. Those within 0.3 eV can differ, since a flatter band nearby can outweigh that state.", "The rest of the states lies in shells that aren't named, such as most elements' outer s, or in no orbital, as between the atoms.", "The remaining notes are on the crystal's structure and ground state.", "In a crystal of molecules, the gap in r²SCAN+rVV10 was typically 35 to 45% narrower than by G₀W₀ in our tests."], "caution": "Some of these results are doubtful; see the notes after them.", "structure": {"cell": {"a": 5.26, "b": 7.894, "c": 12.194, "alpha": 109.84, "beta": 92.55, "gamma": 101.47}, "sites": [["C", "2i", 0.0076, 0.0982, 0.1744], ["C", "2i", 0.0099, 0.0771, 0.2822], ["C", "2i", 0.2135, 0.6669, 0.1886], ["C", "2i", 0.227, 0.2006, 0.1442], ["C", "2i", 0.2368, 0.1615, 0.3633], ["C", "2i", 0.2665, 0.6621, 0.3786], ["C", "2i", 0.3103, 0.1718, 0.4791], ["C", "2i", 0.3682, 0.7568, 0.1145], ["C", "2i", 0.4381, 0.7204, 0.4873], ["C", "2i", 0.4532, 0.2864, 0.2216], ["C", "2i", 0.4548, 0.2665, 0.3312], ["H", "2i", 0.0307, 0.7123, 0.2012], ["H", "2i", 0.1608, 1.0018, 0.6957], ["H", "2i", 0.1658, 0.9633, 0.8891], ["H", "2i", 0.1718, 0.5167, 0.1466], ["H", "2i", 0.1783, 0.5797, 0.5757], ["H", "2i", 0.1961, 0.1117, 0.5335], ["H", "2i", 0.2163, 0.2134, 0.0586], ["H", "2i", 0.4249, 0.9078, 0.1527], ["H", "2i", 0.3781, 0.6337, 0.8007], ["O", "2i", 0.0449, 0.5668, 0.3605], ["O", "2i", 0.3755, 0.7251, 0.2983], ["N", "2i", 0.3528, 0.6641, 0.5768], ["F", "2i", 0.2224, 0.7069, 0.0082], ["F", "2i", 0.4092, 0.3087, 0.9068]], "relaxed_in": "r²SCAN+rVV10", "starting_structure": "a measured one from the Crystallography Open Database"}, "values": {"filled_shells": {"C 2p": {"electrons_per_atom": 2.6, "centre_eV": -5.36, "lower_mark_eV": -9.6, "upper_mark_eV": -1.2}, "H 1s": {"electrons_per_atom": 0.7, "centre_eV": -6.32, "lower_mark_eV": -10.3, "upper_mark_eV": -3.2}, "O 2p": {"electrons_per_atom": 4.4, "centre_eV": -4.64, "lower_mark_eV": -8.5, "upper_mark_eV": -2.0}, "N 2p": {"electrons_per_atom": 3.6, "centre_eV": -6.15, "lower_mark_eV": -10.4, "upper_mark_eV": -0.9}, "F 2p": {"electrons_per_atom": 5.2, "centre_eV": -6.06, "lower_mark_eV": -9.1, "upper_mark_eV": -3.9}}, "shares_within_0.3_eV_of_the_valence_band_top_percent": {"C 2p": 77, "N 2p": 19, "O 2p": 3, "the rest": 1}, "shares_within_0.3_eV_of_the_conduction_band_bottom_percent": {"C 2p": 72, "O 2p": 18, "N 2p": 6, "H 1s": 1, "the rest": 4}, "shares_of_the_highest_filled_state_percent": {"C 2p": 79, "N 2p": 17, "O 2p": 3, "the rest": 1}, "shares_of_the_lowest_empty_state_percent": {"C 2p": 67, "O 2p": 21, "N 2p": 8, "the rest": 4}}, "ground_state": {"method": "r²SCAN+rVV10", "program": "our DFT code", "energy_above_hull_meV_per_atom": 262, "magnetic_order": "none"}, "notes_on_the_results": {"notes": ["What a shell has below the lowest energy that is counted, as in the 2s bands of N, O and F, is left out, so its count can be short. That limit may run through a band here, so the marks and centres of H 1s and N 2p may depend on it.", "The remaining notes are on the crystal's structure and ground state.", "Its volume ends 9% smaller than in the measured structure from which it began. The calculation leaves out thermal and zero-point expansion."]}, "run_times": {"this_property": ["Our DFT code, r²SCAN+rVV10 single point with density of states (50 atoms, 60 k-points, 440-point k-mesh for the density of states): 96 s on 16 vCPUs (AMD EPYC)."]}}